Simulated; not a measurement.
{"formula": "C8H7CoN3O2S2", "space_group": "P-1", "property": "one free layer's structure and bands, and the energy to peel it off the crystal", "method": {"name": "r²SCAN+rVV10, with HSE06 for the gap that is marked so", "program": "dft", "known_error": "Layers with moments or a Hubbard U are all but untested against measurement, and in our tests of r²SCAN+rVV10 on others its exfoliation energies lay within the wide scatter of measurements for three crystals and 35% under the one measurement for a fourth, the gaps of 11 monolayers were on average a fifth narrower than tunnelling spectra give on a substrate (which itself narrows them), and the ionisation energies of three dichalcogenides were within 0.15 eV of the usual values on a substrate, so that with the narrow gaps their affinities came out 0.4 to 0.6 eV too large, while wide-gap BN's ionisation energy was 1.5 eV too small. Those tests were all without HSE06."}, "notes": ["Energies are for each Å² that the layer has in the crystal.", "The gap is called direct or indirect in the zone of the layer's magnetic cell.", "Here k is in the reciprocal vectors of the layer's cell.", "The layer's values leave out spin–orbit coupling.", "The free layer keeps the order of spins that it has within the crystal, and no other was tried.", "The shortest contact between the crystal's layers is H–H.", "The layer was relaxed with about 14 Å of vacuum between its images, keeping its symmetry, and wasn't tested for distortions or unstable vibrations.", "The space group and the ground state are the bulk crystal's, as are the sizes of the errors in the later notes, though their warnings about the method hold for the layer too.", "The remaining notes are on the crystal's structure and ground state.", "Without a U, the gap in r²SCAN+rVV10 of a compound with moments on an open d shell can be several times too narrow.", "r²SCAN+rVV10 can choose the wrong magnetic order, or give one to a crystal that really has none."], "caution": "Some of these results are doubtful; see the notes after them.", "structure": {"free_layer": {"layer_group_in_its_standard_setting": "p-1", "cell": {"a": 10.558, "b": 10.845, "gamma": 92.23}, "columns": ["element", "x", "y", "height_Å", "moment_within_its_sphere_μB"], "atoms": [["Co", 0.0012, 0.8404, -0.172, -2.47], ["Co", 0.5012, 0.3404, -0.172, 2.47], ["Co", 0.4988, 0.6596, 0.172, -2.47], ["Co", 0.9988, 0.1596, 0.172, 2.47], ["C", 0.428, 0.9517, -4.264, 0.0], ["C", 0.928, 0.4517, -4.264, 0.0], ["C", 0.2603, 0.5501, -3.983, 0.0], ["C", 0.7603, 0.0501, -3.983, 0.0], ["C", 0.1372, 0.5102, -3.617, 0.0], ["C", 0.6372, 0.0102, -3.617, 0.0], ["C", 0.3553, 0.551, -3.052, 0.0], ["C", 0.8553, 0.051, -3.052, 0.0], ["C", 0.1136, 0.4781, -2.285, 0.0], ["C", 0.6136, 0.9781, -2.285, 0.0], ["C", 0.2522, 0.1983, -1.472, 0.0], ["C", 0.7522, 0.6983, -1.472, 0.0], ["C", 0.2122, 0.4826, -1.386, 0.0], ["C", 0.7122, 0.9826, -1.386, 0.0], ["C", 0.2967, 0.8143, -1.294, 0.0], ["C", 0.7967, 0.3143, -1.294, 0.0], ["C", 0.2033, 0.6857, 1.294, 0.0], ["C", 0.7033, 0.1857, 1.294, 0.0], ["C", 0.2878, 0.0174, 1.386, 0.0], ["C", 0.7878, 0.5174, 1.386, 0.0], ["C", 0.2478, 0.3017, 1.472, 0.0], ["C", 0.7478, 0.8017, 1.472, 0.0], ["C", 0.3864, 0.0219, 2.285, 0.0], ["C", 0.8864, 0.5219, 2.285, 0.0], ["C", 0.1447, 0.949, 3.052, 0.0], ["C", 0.6447, 0.449, 3.052, 0.0], ["C", 0.3628, 0.9898, 3.617, 0.0], ["C", 0.8628, 0.4898, 3.617, 0.0], ["C", 0.2397, 0.9499, 3.983, 0.0], ["C", 0.7397, 0.4499, 3.983, 0.0], ["C", 0.072, 0.5483, 4.264, 0.0], ["C", 0.572, 0.0483, 4.264, 0.0], ["O", 0.0508, 0.5044, -4.592, 0.0], ["O", 0.5508, 0.0044, -4.592, 0.0], ["O", 0.4269, 0.5094, -0.925, -0.01], ["O", 0.9269, 0.0094, -0.925, 0.01], ["O", 0.0731, 0.9906, 0.925, -0.01], ["O", 0.5731, 0.4906, 0.925, 0.01], ["O", 0.4492, 0.9956, 4.592, 0.0], ["O", 0.9492, 0.4956, 4.592, 0.0], ["N", 0.3305, 0.5153, -1.782, 0.0], ["N", 0.8305, 0.0153, -1.782, 0.0], ["N", 0.1485, 0.1832, -1.073, 0.03], ["N", 0.6485, 0.6832, -1.073, -0.03], ["N", 0.3868, 0.7759, -0.773, -0.03], ["N", 0.8868, 0.2759, -0.773, 0.03], ["N", 0.1132, 0.7241, 0.773, -0.03], ["N", 0.6132, 0.2241, 0.773, 0.03], ["N", 0.3515, 0.3168, 1.073, 0.03], ["N", 0.8515, 0.8168, 1.073, -0.03], ["N", 0.1695, 0.9847, 1.782, 0.0], ["N", 0.6695, 0.4847, 1.782, 0.0], ["H", 0.375, 0.95, -5.195, 0.0], ["H", 0.875, 0.45, -5.195, 0.0], ["H", 0.2804, 0.5773, -5.003, 0.0], ["H", 0.7804, 0.0773, -5.003, 0.0], ["H", 0.4362, 0.858, -3.88, 0.0], ["H", 0.9362, 0.358, -3.88, 0.0], ["H", 0.381, 0.0083, -3.529, 0.0], ["H", 0.881, 0.5082, -3.529, 0.0], ["H", 0.4535, 0.5768, -3.243, 0.0], ["H", 0.9535, 0.0768, -3.243, 0.0], ["H", 0.0211, 0.4477, -1.928, 0.0], ["H", 0.5211, 0.9477, -1.928, 0.0], ["H", 0.2026, 0.4579, -0.344, 0.0], ["H", 0.7026, 0.9579, -0.344, 0.0], ["H", 0.2974, 0.0421, 0.344, 0.0], ["H", 0.7974, 0.5421, 0.344, 0.0], ["H", 0.4789, 0.0523, 1.928, 0.0], ["H", 0.9789, 0.5523, 1.928, 0.0], ["H", 0.0465, 0.9232, 3.243, 0.0], ["H", 0.5465, 0.4232, 3.243, 0.0], ["H", 0.119, 0.4918, 3.529, 0.0], ["H", 0.619, 0.9918, 3.529, 0.0], ["H", 0.0638, 0.642, 3.88, 0.0], ["H", 0.5638, 0.142, 3.88, 0.0], ["H", 0.2196, 0.9227, 5.003, 0.0], ["H", 0.7196, 0.4227, 5.003, 0.0], ["H", 0.125, 0.55, 5.195, 0.0], ["H", 0.625, 0.05, 5.195, 0.0], ["S", 0.1719, 0.8687, -2.004, -0.02], ["S", 0.6719, 0.3686, -2.004, 0.02], ["S", 0.3986, 0.2186, -1.987, 0.02], ["S", 0.8986, 0.7186, -1.987, -0.02], ["S", 0.1014, 0.2814, 1.987, 0.02], ["S", 0.6014, 0.7814, 1.987, -0.02], ["S", 0.3281, 0.6313, 2.004, -0.02], ["S", 0.8281, 0.1314, 2.004, 0.02]], "relaxed_in": "r²SCAN+rVV10"}, "bulk_crystal": {"cell": {"a": 7.373, "b": 8.242, "c": 10.074, "alpha": 71.74, "beta": 68.83, "gamma": 79.08}, "sites": [["Co", "2i", 0.1284, 0.1559, -0.0073], ["C", "2i", 0.0498, 0.8188, 0.3508], ["C", "2i", 0.1137, 0.7024, 0.4588], ["C", "2i", 0.1697, 0.5455, 0.8504], ["C", "2i", 0.2402, 0.5597, 0.426], ["C", "2i", 0.2376, 0.6666, 0.1767], ["C", "2i", 0.3068, 0.5457, 0.281], ["C", "2i", 0.405, 0.2926, 0.5122], ["C", "2i", 0.4779, 0.0499, 0.1418], ["O", "2i", 0.0313, 0.9094, 0.1147], ["O", "2i", 0.2856, 0.4456, 0.5387], ["N", "2i", 0.1083, 0.7972, 0.2134], ["N", "2i", 0.1567, 0.3983, 0.8777], ["N", "2i", 0.3794, 1.0422, 0.8831], ["H", "2i", 0.0637, 0.7184, 0.5696], ["H", "2i", 0.0503, 0.0694, 0.6337], ["H", "2i", 0.2777, 0.6639, 0.0629], ["H", "2i", 0.3415, 0.2277, 0.462], ["H", "2i", 0.4082, 0.4412, 0.2479], ["H", "2i", 0.4486, 0.6765, 0.5611], ["H", "2i", 0.4082, 0.2129, 0.6203], ["S", "2i", 0.1907, 0.7494, 0.8167], ["S", "2i", 0.2792, 0.1793, 0.1731]], "relaxed_in": "r²SCAN+rVV10", "starting_structure": "a measured one from the Crystallography Open Database"}}, "values": {"exfoliation_energy_meV_per_Å2": null, "layer_band_gap_eV": null, "layer_spacing_in_the_crystal_Å": 9.05, "shortest_contact_between_layers_Å": 2.5}, "ground_state": {"method": "r²SCAN+rVV10", "program": "dft", "energy_above_hull_meV_per_atom": 362, "magnetic_order": "antiferromagnetic"}, "notes_on_the_results": {"notes": ["The state of the free layer is in doubt, since its cell was still changing at our limit on its steps. So the relaxed layer's figures are unreliable, and none is given as a value. Its structure is given as its runs left it.", "The layer changes its shape when it's freed, with atoms moving by up to 2.0 Å.", "Where the edges lie is less sure than the gap, since other valleys may come close.", "In HSE06, by the DFT code, at the same positions and without spin–orbit coupling, the layer's gap is 3.48 eV. The crystal's gap in HSE06 is 3.56 eV.", "The cell given is the layer's magnetic one, with 2 times the area of its chemical cell.", "The remaining notes are on the crystal's structure and ground state.", "The crystal's relaxation moved far from the starting structure."]}, "run_times": {"this_property": ["r²SCAN+rVV10 single point, 8 runs (92 atoms, spin-polarised): from 42 s to 54 s (both of those: 18 k-points) on 16 vCPUs (AMD EPYC), summing to 6.4 min.", "r²SCAN+rVV10 relaxation in a fixed cell, 13 runs (92 atoms, spin-polarised): from 86 s (18 k-points, 9 steps) to 4.8 min (6 k-points, cell with vacuum, 25 steps) on 16 vCPUs (AMD EPYC), summing to 30 min.", "r²SCAN+rVV10 single point with band energies, 2 runs (92 atoms, 9 k-points, spin-polarised, cell with vacuum): 2.2 min (bands at 31 k-points) and 3.0 min (bands at 41 k-points) on 16 vCPUs (AMD EPYC).", "HSE06 single point with band energies, 2 runs (92 atoms, bands at 1 k-point, spin-polarised): 2.1 min (8 k-points) and 3.3 min (4 k-points, cell with vacuum) on 32 vCPUs (AMD EPYC).", "Together these used 14 vCPU-hours."]}}